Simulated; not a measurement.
{"formula": "Hf4N3", "space_group": "C2/m", "property": "plasma frequency and Fermi velocity", "method": {"name": "r²SCAN", "program": "The DFT code and BoltzTraP2 26.3.1", "known_error": "In our tests on 28 metals, its plasma frequencies missed the measured ones by 13% in the median and were mostly too high, most of all in the magnets Fe and FeSn, at 1.7 and 2.6 times the measured."}, "notes": ["BoltzTraP2 interpolated the bands from 614 irreducible k-points. The sums over the Fermi surface are at 300 K, without spin–orbit coupling. The plasma frequency is Drude's, unscreened. All electrons are taken to have one mean free path λ, which isn't calculated. Correlations that make electrons heavier are left out."], "caution": "The crystal's structure or ground state is in some doubt; see the notes after the results.", "structure": {"cell": {"a": 11.876, "b": 3.177, "c": 5.552, "beta": 117.69}, "sites": [["Hf", "4i", 0.1255, 0, 0.4526], ["Hf", "4i", 0.374, 0, 0.034], ["N", "2a", 0, 0, 0], ["N", "4i", 0.2589, 0, 0.2572]], "relaxed_in": "r²SCAN", "starting_structure": "a calculated one from the Alexandria database"}, "values": {"plasma_frequency_eV": 3.82, "rms_fermi_velocity_1e5_m_per_s": 4.44, "resistivity_times_mean_free_path_1e-16_ohm_m2": 15.9, "lowest_plasma_frequency_eV": 3.44, "highest_plasma_frequency_eV": 4.29, "resistivity_times_mean_free_path_along_best_axis_1e-16_ohm_m2": 12.4, "resistivity_times_mean_free_path_along_worst_axis_1e-16_ohm_m2": 19.5}, "ground_state": {"method": "r²SCAN", "program": "dft", "energy_above_hull_meV_per_atom": 63, "magnetic_order": "none"}, "notes_on_the_results": {"notes": ["The plasma frequency is 4.29 eV at 6° from [10−1], 3.69 at 25° from the normal to the ab plane and 3.44 along b, with a root mean square of 3.82. On their own k-mesh, these sums have 0.37 states per eV and atom at the Fermi level.", "The resistivity times λ is 12.4 × 10⁻¹⁶ Ω m² at 2° from [10−1], 17.6 at 21° from the normal to the ab plane and 19.5 along b, with a harmonic mean of 15.9.", "The remaining notes are on the crystal's structure and ground state.", "Another structure of this formula, one from the Materials Project in space group R3m, lies 10 meV per atom below the crystal."]}, "run_times": {"this_property": ["r²SCAN single point with band energies, 3 runs (7 atoms, 480 k-points): from 11 s (bands at 262 k-points) to 14 s (bands at 614 k-points) on 16 vCPUs (AMD EPYC), summing to 36 s.", "BoltzTraP2, band interpolation and Boltzmann transport, 2 runs (7 atoms, 3 bands): 3 s (262 irreducible k-points) and 4 s (614 irreducible k-points) on 4 vCPUs (Intel Xeon).", "Together these used 10 vCPU-minutes."]}}